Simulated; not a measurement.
{"formula": "Mn2Fe4Ga2C", "space_group": "P4/mmm", "property": "orbital make-up of the electronic states", "method": {"name": "r²SCAN, with Löwdin's projections of the states", "program": "our DFT code", "known_error": "In our tests on 61 crystals, our DFT code and VASP agreed within 0.05 eV on a centre and 1 point on a share nine times in ten, but another choice of orbitals often changes a share by 10 to 60% of itself, and typically moves a centre by 0.1 eV, or by 0.3 for an early metal's d and 0.7 for a metal's p."}, "notes": ["Our DFT code projects the states on free atoms' orbitals, made orthogonal by Löwdin's method, and our own script averages over energy, so counts and shares are approximate.", "A shell's centre is the mean energy of the middle 80% of its filled states, over all its element's atoms, and its marks are the means around their 10% and 90% points. Its count includes its share of the bonds, so a formally empty shell has one too.", "Energies are from the Fermi level, and states are counted down to −12 eV, or −17 for Ga 4s, Ga 4p and C 2p. A shell may have gaps between its marks, so its centre is a mean and needn't be a level. Weight in a distant band can pull a mark far out, and the centre too.", "Densities of states are of both spins, and are converged to about 5%, except beside narrow peaks and in dips. Those at the Fermi level are averaged over about 0.1 eV, so beside a steep edge they take in its tail.", "The rest of the states lies in shells that aren't named, such as most elements' outer s, or in no orbital, as between the atoms. Most metals' empty p shells aren't projected on, so their neighbours' counts and shares take in part of that weight.", "The remaining notes are on the crystal's structure and ground state.", "r²SCAN puts the magnetic metals Cr, Fe and Co too low in energy beside many of their compounds, so one that has been made can seem unstable, most of all where that element is among its competing phases.", "r²SCAN can give a metal moments that are too large, or that the real one lacks, and can choose the wrong order."], "structure": {"cell": {"a": 4.016, "c": 6.741}, "sites": [["Mn", "2e", 0, 0.5, 0.5], ["Fe", "2f", 0, 0.5, 0], ["Fe", "2g", 0, 0, 0.2147], ["Ga", "2h", 0.5, 0.5, 0.2347], ["C", "1b", 0, 0, 0.5]], "relaxed_in": "r²SCAN", "starting_structure": "a calculated one, made by putting other elements into a structure from the Materials Project or the Crystallography Open Database and relaxing it with the learned potential PET-OMat"}, "values": {"filled_shells": {"Mn 3d": {"electrons_per_atom": 5.6, "centre_eV": -3.07, "lower_mark_eV": -5.5, "upper_mark_eV": -1.1}, "Fe 3d": {"electrons_per_atom": 6.7, "centre_eV": -2.84, "lower_mark_eV": -4.9, "upper_mark_eV": -1.0}, "Ga 4s": {"electrons_per_atom": 1.3, "centre_eV": -7.64, "lower_mark_eV": -9.5, "upper_mark_eV": -3.3}, "Ga 4p": {"electrons_per_atom": 2.7, "centre_eV": -3.83, "lower_mark_eV": -7.1, "upper_mark_eV": -1.2}, "C 2p": {"electrons_per_atom": 3.5, "centre_eV": -5.24, "lower_mark_eV": -7.2, "upper_mark_eV": -2.2}}, "states_at_the_fermi_level_per_eV_per_atom": 0.5, "mean_states_per_eV_per_atom_in_ranges_from_the_fermi_level": {"−1.5 to 0 eV": 0.6, "−0.3 to 0 eV": 0.43, "0 to 0.3 eV": 0.64, "0 to 1.5 eV": 0.67}, "shares_at_the_fermi_level_percent": {"Fe 3d": 46, "Mn 3d": 29, "Ga 4p": 7, "C 2p": 7, "Ga 4s": 2, "the rest": 8}, "states_at_the_fermi_level_per_eV_per_atom_of_its_element": {"Mn 3d": 0.66, "Fe 3d": 0.52, "Ga 4s": 0.049, "Ga 4p": 0.16, "C 2p": 0.31}}, "ground_state": {"method": "r²SCAN", "program": "our DFT code", "energy_above_hull_meV_per_atom": 42, "magnetic_order": "ferromagnetic"}, "notes_on_the_results": {"notes": ["Within 1.5 eV of the Fermi level the density of states, per eV and atom and averaged over about 0.1 eV, is highest (1.14) at the lower end of that range. Within 1.5 eV of the Fermi level it is lowest (0.41) at −0.30 eV."]}, "run_times": {"this_property": ["Our DFT code, r²SCAN single point with density of states (9 atoms, 486 k-points, 2,560-point k-mesh for the density of states, spin-polarised): 36 s on 16 vCPUs (AMD EPYC)."]}}